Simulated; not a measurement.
{"film": "densified amorphous SiO₂", "gas": "O₂", "method": "Plane-wave PAW DFT in VASP 6.6.1, at Γ, in fixed periodic cells with one neutral molecule or atom of the gas. The learned potential PET-MAD-S 1.6, with D3, proposed the sites and paths, and chose the optimiser's steps. It knows no spin, so it was shown N₂ in place of O₂. The search can therefore miss places where O₂ takes an electron from the film or reacts with it. Any structure here was then relaxed on r²SCAN+rVV10's own forces, with a cutoff of 400 eV and VASP's standard PAW datasets for most non-metals. Those settings also gave the vibrations, and leave multiple bonds such as N₂'s about 1% too long. Energies are single points at those structures, with more accurate datasets and a cutoff of 600 eV, in r²SCAN+rVV10, rev-vdW-DF2, PBE0-D3(BJ) and r²SCAN. The last lacks long-range dispersion, and any of them may prefer another site or path than the first's. O₂ is held in its triplet. Energies have no zero-point or thermal term, unless they say so.", "cells": "The film is modelled by 5 periodic cells, with no surface, which were chosen from 12 for a low energy and a wide gap. Each was built from chosen groups, with no dangling bond, by Wooten, Winer and Weaire's bond switching on our own rough springs, at a chosen 2.7 g/cm³, so its chemistry is assumed, and a deposited film has more defects. The learned potential PET-MAD-S 1.6 then relaxed each, with or without a brief anneal, and kept whichever of 40 or more local disturbances lowered it, and r²SCAN+rVV10 relaxed it to zero stress. This case tried 5 of them, with their atoms relaxed again in VASP.", "check_against_measurements": "This case has no verdict of its own. r²SCAN+rVV10's medians, with zero-point energy, were compared with measurements by marks that were set beforehand. Plain, melt-quenched amorphous SiO₂ passes, against silica glass. For He, Ne, H₂, O₂, Ar and N₂ the barriers to diffusion are off by 0.11 eV (14%) on average, and the permeabilities, at 200 to 1,000 °C, by a factor of 5. With Kr too, the permeabilities' activation energies are off by 0.16 eV (19%). Ar's barriers are too high, and O₂'s and N₂'s too low. SiO₂ of ordinary density that was built by bond switching is too open: its permeabilities are about 30 times too high, and their activation energies just miss their mark of 25%. A looser set of four barriers to diffusion, whose real films may differ from these cells, is off by 44%, and misses its mark of 35%. He's in amorphous ZrSiO₄ is within 1%, and water's is too low by under 10% in SiO₂ and by about a quarter in porous SiCOH, but H₂'s in hydrogenated carbon is six times too high. Against membranes that probably have pores or defects, with no mark, the activation energies of He and H₂ in SiC:H are six to eight times too high, and in the most methylated SiCOH, He's is about 20% too high and CO₂'s a third of the measured one. So a deposited film may pass a gas far more easily than these cells do.", "known_errors": "These are of the barrier to permeation in r²SCAN+rVV10, with percentages of the values' mean size. A case's cells scatter by 0.42 eV (37%) on average, as a standard deviation, so a median of five is itself rough. In cells of 22 films, nearly all of light elements, eight k-points or single points in a second code (our DFT code) each moved it by under 0.01 eV (under 1%) on average. Relaxing at the final settings moved it by 0.02 eV (1%), mostly through one cell that fell by a fifth. In the learned potential, eight copies of the cell with one molecule lowered it by 0.04 eV (3%) on average, and by up to 0.12 eV, in the 20 that converged. A harder search from another seed gave the same value, to 0.03 eV, in 24 of 28 cells, a lower one in two, a higher one in one, and no path in one. ", "film_alone": {"atoms_in_a_cell": {"Si": 40, "O": 80}, "density_g_per_cm3": 2.55, "median_gap_at_Γ_eV": {"r²SCAN+rVV10": 6.13, "rev-vdW-DF2": 5.42, "PBE0-D3(BJ)": 8.2, "r²SCAN": 6.24}}, "definitions": "A cell's path is the lowest that was found on which the gas can go on without end, in any one direction, through the periodic film. A window is a narrow place between two voids, and a top is a maximum of the energy along a path. The barrier to permeation is the highest top's energy minus the free gas's, and is negative where the whole path lies below that. The barrier to diffusion is that top's energy minus the cell's lowest site's, for a gas that has come to equilibrium among the sites. The gas has to stay whole, with no new covalent bond, though it may bind to a metal's ion, and H₂O, NH₃, HF and H₂ to any cation. Nothing here includes pinholes, cracks, grain boundaries, pores wider than a cell or transport after a reaction, any of which can carry far more in a real film. The potential searched the windows, dropping any hop in which the gas reacts, and it alone shows that a path joins up. DFT converged those of its tops that could be the highest, and their rivals, and then relaxed to both sides of the highest. A ring is a loop of the film's bonds at that top. The gas is followed in straight lines from the top to the minima on both sides, and may cross the smallest ring well before or after the top, which counts only if that ring is still whole. A larger ring is also named if one was found around the gas at the top. A top's lowest vibration is taken for the one along the path, and is left out. The gas's vibrations are harmonic, with the film held. One whose force constant is negative or under 0.05 eV/Å² is listed as soft, and is raised to that wherever it's used. The film's strain energy is that of its atoms as they stand, with the gas taken away, minus the relaxed film's. Two of the film's atoms count as bonded up to 0.33 Å beyond their covalent radii's sum, but not a metal to a metal, Si or Ge, nor two cations that only share an edge. A bond is listed as broken or made only if their distance also changes by more than 0.5 Å.", "cells_with_a_value": 5, "doubts": ["Some of these results are doubtful; see the notes after them."], "median_barrier_to_permeation_eV": {"r²SCAN+rVV10": 1.5, "rev-vdW-DF2": 1.64, "PBE0-D3(BJ)": 1.76, "r²SCAN": 1.8}, "methods_with_dispersion_agree_on_that": {"on_the_sign": true, "spread_eV": 0.26, "as_a_percent_of_r²SCAN+rVV10's": 17}, "median_barrier_to_diffusion_eV": {"r²SCAN+rVV10": 1.62, "rev-vdW-DF2": 1.74, "PBE0-D3(BJ)": 1.7, "r²SCAN": 1.65}, "r²SCAN+rVV10's_medians_with_the_gas's_zero-point_energy_eV": {"permeation": 1.56, "diffusion": 1.65}, "rough_permeability": {"about": "By transition-state theory at each cell's highest top alone: (kT/h) × (q_top/q_gas) × exp(−E/kT) × L²/(3V) ÷ RT. E is the barrier to permeation with no zero-point energy, L the path's repeat and V the cell's volume. q_top is the partition function of the gas's vibrations there, less the lowest, and q_gas the free ideal gas's in a unit volume, both from the bottoms of their wells. Every method takes r²SCAN+rVV10's vibrations. For a dilute gas, the flux through a film is this times the difference in pressure, divided by the thickness. It leaves out other paths and tops, tunnelling, the film's own motion and any change in the film on heating. It's therefore uncertain by a power of ten at best, and by many where the barrier is high, the film is cold or the cells differ.", "median_log10_of_mol_per_m_s_Pa": {"25 °C": {"r²SCAN+rVV10": -42.0, "rev-vdW-DF2": -44.5, "PBE0-D3(BJ)": -46.2, "r²SCAN": -47.1}, "200 °C": {"r²SCAN+rVV10": -32.3, "rev-vdW-DF2": -33.9, "PBE0-D3(BJ)": -34.9, "r²SCAN": -35.5}, "400 °C": {"r²SCAN+rVV10": -27.3, "rev-vdW-DF2": -28.4, "PBE0-D3(BJ)": -29.1, "r²SCAN": -29.6}, "900 °C": {"r²SCAN+rVV10": -22.2, "rev-vdW-DF2": -22.8, "PBE0-D3(BJ)": -23.1, "r²SCAN": -23.5}}, "r²SCAN+rVV10's_in_each_cell": {"25 °C": [-48.7, -32.2, -42.0, -37.8, -43.0], "200 °C": [-36.6, -26.0, -32.3, -29.6, -32.8], "400 °C": [-30.4, -22.8, -27.3, -25.3, -27.6], "900 °C": [-24.0, -19.4, -22.2, -20.9, -22.3]}}, "by_cell": {"cell 1": {"search": "The potential tried 71 windows and relaxed 13 hops among 21 sites, in 18,144 force calls. The path repeats after 11.4 Å. DFT was run at 1 of its 3 tops, and at 0 of rival paths.", "highest_top": {"energy_above_the_free_gas_eV": {"r²SCAN+rVV10": 1.88, "rev-vdW-DF2": 2.01, "PBE0-D3(BJ)": 2.15, "r²SCAN": 2.18}, "r²SCAN+rVV10": {"it_is": "a converged saddle", "zero-point_energy_above_the_free_gas's_eV": 0.07, "gas's_wavenumbers_per_cm": [230, 270, 320, 340, 1610], "gas's_bonds_Å": [1.223], "nearest_contacts_Å": "O···O 2.36, O···O 2.37, O···O 2.41, O···O 2.50, O···O 2.71, O···Si 2.75", "gas's_Bader_charge": -0.06, "gas's_share_of_its_free_spin": 0.97, "from_its_centre_to_the_untouched_film's_nearest_atom_Å": 1.87, "film's_largest_move_Å": "O 0.49", "film's_strain_energy_eV": 0.94, "film's_bonds_changed": "none", "gas's_atoms_from_its_centre_Å": "O -0.14 0.35 -0.48; O 0.14 -0.35 0.48", "film's_atoms_within_4_Å_of_that_centre": "O 2.02 -0.57 -0.93; O -0.01 2.06 1.22; O -2.11 -0.93 -0.77; O -1.94 0.24 1.74; O 0.02 -2.64 -0.97; Si -0.94 1.38 2.33; Si 2.40 0.93 -1.35; Si -2.87 -0.44 0.59; O 2.27 1.98 -0.13; Si -1.52 -2.33 -1.33; Si 1.29 2.89 0.76; Si 2.85 -1.70 -0.14; O 1.50 1.43 -2.60; Si 0.50 -3.43 0.36; O 1.97 -2.83 0.62; O -0.51 -3.11 1.57; O -0.04 0.79 3.57; O 3.59 -0.97 1.11; O -3.90 0.69 0.08; O 0.39 -0.56 -3.91; Si 0.50 1.06 -3.82"}}, "barrier_to_diffusion_eV": {"r²SCAN+rVV10": 1.83, "rev-vdW-DF2": 1.79, "PBE0-D3(BJ)": 1.91, "r²SCAN": 1.85}, "the_step_across_that_top_in_r²SCAN+rVV10": {"gas's_move_Å": 5.4, "film's_largest_move_Å": 0.3, "smallest_ring_found_that_the_gas_passes_through": "Si₇O₇", "top_above_the_minima_on_its_two_sides,_at_the_relaxations'_settings_eV": [1.14, 1.7]}}, "cell 2": {"search": "The potential tried 71 windows and relaxed 15 hops among 14 sites, in 17,423 force calls. The path repeats after 11.6 Å. DFT was run at 3 of its 5 tops, and at 0 of rival paths.", "highest_top": {"energy_above_the_free_gas_eV": {"r²SCAN+rVV10": 0.94, "rev-vdW-DF2": 1.16, "PBE0-D3(BJ)": 1.13, "r²SCAN": 1.21}, "r²SCAN+rVV10": {"it_is": "a converged saddle", "zero-point_energy_above_the_free_gas's_eV": 0.05, "gas's_wavenumbers_per_cm": [140, 180, 240, 310, 1620], "gas's_bonds_Å": [1.225], "nearest_contacts_Å": "O···O 2.38, O···O 2.48, O···O 2.55, O···O 2.55, O···O 2.68, O···Si 2.77", "gas's_Bader_charge": -0.05, "gas's_share_of_its_free_spin": 0.98, "from_its_centre_to_the_untouched_film's_nearest_atom_Å": 1.96, "film's_largest_move_Å": "O 0.49", "film's_strain_energy_eV": 0.44, "film's_bonds_changed": "none", "gas's_atoms_from_its_centre_Å": "O -0.39 0.43 0.18; O 0.39 -0.43 -0.18", "film's_atoms_within_4_Å_of_that_centre": "O -2.08 -0.87 -0.88; O 0.95 -0.42 2.31; Si 1.85 0.85 1.79; O 0.93 2.16 1.52; O 1.13 -0.90 -2.51; O 2.90 0.50 0.60; O -1.40 1.31 -2.35; O -0.29 2.98 -0.63; Si -1.63 -2.41 -1.06; Si -2.55 0.22 -1.98; O -1.05 -3.09 0.32; O -1.68 -1.27 2.65; Si -0.29 -0.70 3.31; Si 0.06 3.37 0.90; O 2.41 1.39 -2.23; O -0.62 -2.71 -2.27; Si -1.26 2.88 -1.92; Si 2.49 -0.12 -2.81; Si 0.67 -2.32 -3.12"}}, "barrier_to_diffusion_eV": {"r²SCAN+rVV10": 1.26, "rev-vdW-DF2": 1.37, "PBE0-D3(BJ)": 1.29, "r²SCAN": 1.27}, "the_step_across_that_top_in_r²SCAN+rVV10": {"gas's_move_Å": 6.1, "film's_largest_move_Å": 0.3, "smallest_ring_found_that_the_gas_passes_through": "Si₈O₈", "larger_ring_found_around_the_gas_at_the_top": "Si₁₀O₁₀", "top_above_the_minima_on_its_two_sides,_at_the_relaxations'_settings_eV": [0.9, 1.27]}}, "cell 3": {"search": "The potential tried 73 windows and relaxed 45 hops among 13 sites, in 40,785 force calls. The path repeats after 11.6 Å. DFT was run at 1 of its 3 tops, and at 1 of rival paths.", "highest_top": {"energy_above_the_free_gas_eV": {"r²SCAN+rVV10": 1.5, "rev-vdW-DF2": 1.64, "PBE0-D3(BJ)": 1.77, "r²SCAN": 1.8}, "r²SCAN+rVV10": {"it_is": "a converged saddle", "zero-point_energy_above_the_free_gas's_eV": 0.06, "gas's_wavenumbers_per_cm": [200, 220, 290, 350, 1610], "gas's_bonds_Å": [1.226], "nearest_contacts_Å": "O···O 2.34, O···O 2.46, O···O 2.47, O···O 2.59, O···O 2.64, O···O 2.64", "gas's_Bader_charge": -0.06, "gas's_share_of_its_free_spin": 0.97, "from_its_centre_to_the_untouched_film's_nearest_atom_Å": 2.08, "film's_largest_move_Å": "O 0.43", "film's_strain_energy_eV": 0.61, "film's_bonds_changed": "none", "gas's_atoms_from_its_centre_Å": "O -0.59 0.11 -0.12; O 0.59 -0.11 0.12", "film's_atoms_within_4_Å_of_that_centre": "O -0.40 -2.38 0.13; O 0.60 -1.01 -2.17; O -0.55 -0.99 2.33; O 1.71 1.76 0.95; O -0.22 2.60 -0.71; Si 0.24 -2.37 -1.35; Si 0.33 2.60 0.83; O -0.84 2.00 1.77; O -1.41 0.90 -2.53; Si -0.24 -2.49 1.75; O -2.99 0.78 0.77; Si -0.81 2.39 -2.20; O -3.05 -1.74 0.13; Si -2.44 1.82 1.88; O 1.65 -3.09 -1.09; O 3.76 0.20 0.28; Si 3.31 1.57 1.03; Si 1.70 -0.84 -3.36; O 1.20 -3.03 2.25; Si -0.60 -0.57 3.89; Si -3.82 -0.58 0.97"}}, "barrier_to_diffusion_eV": {"r²SCAN+rVV10": 1.62, "rev-vdW-DF2": 1.65, "PBE0-D3(BJ)": 1.7, "r²SCAN": 1.65}, "the_step_across_that_top_in_r²SCAN+rVV10": {"gas's_move_Å": 8.1, "film's_largest_move_Å": 0.6, "smallest_ring_found_that_the_gas_passes_through": "Si₉O₉", "top_above_the_minima_on_its_two_sides,_at_the_relaxations'_settings_eV": [0.69, 1.57]}}, "cell 4": {"search": "The potential tried 71 windows and relaxed 17 hops among 21 sites, in 24,641 force calls. The path repeats after 11.7 Å. DFT was run at 1 of its 4 tops, and at 5 of rival paths.", "highest_top": {"energy_above_the_free_gas_eV": {"r²SCAN+rVV10": 1.26, "rev-vdW-DF2": 1.61, "PBE0-D3(BJ)": 1.46, "r²SCAN": 1.54}, "r²SCAN+rVV10": {"it_is": "a converged saddle", "zero-point_energy_above_the_free_gas's_eV": 0.06, "gas's_wavenumbers_per_cm": [140, 210, 300, 310, 1610], "gas's_bonds_Å": [1.225], "nearest_contacts_Å": "O···O 2.43, O···O 2.57, O···O 2.58, O···O 2.59, O···Si 2.68, O···O 2.69", "gas's_Bader_charge": -0.06, "gas's_share_of_its_free_spin": 0.97, "from_its_centre_to_the_untouched_film's_nearest_atom_Å": 1.65, "film's_largest_move_Å": "O 1.00", "film's_strain_energy_eV": 0.69, "part_of_that_which_stays_once_the_film_is_relaxed_without_the_gas_eV": 0.08, "film's_bonds_changed": "none", "gas's_atoms_from_its_centre_Å": "O -0.53 -0.12 0.28; O 0.53 0.12 -0.28", "film's_atoms_within_4_Å_of_that_centre": "O 0.37 -2.31 -0.42; O 0.50 1.49 2.02; O 0.25 2.67 -0.34; Si -0.47 2.44 1.09; O -1.95 1.13 -1.69; O 0.81 -1.52 2.25; O -1.10 -1.22 -2.31; Si 0.21 -2.07 -2.00; Si 0.29 -2.64 1.16; O -1.99 1.95 0.79; O 1.93 1.43 -2.17; Si -2.92 1.48 -0.45; O 1.55 -1.47 -2.67; Si -1.92 0.04 -2.86; Si 1.39 2.80 -1.49; O -1.24 -3.04 1.52; Si 2.04 1.77 2.48; O 3.11 0.74 1.81; O -3.80 0.21 0.04"}}, "barrier_to_diffusion_eV": {"r²SCAN+rVV10": 1.51, "rev-vdW-DF2": 1.74, "PBE0-D3(BJ)": 1.57, "r²SCAN": 1.53}, "the_step_across_that_top_in_r²SCAN+rVV10": {"gas's_move_Å": 8.7, "film's_largest_move_Å": 0.3, "smallest_ring_found_that_the_gas_passes_through": "Si₈O₈", "top_above_the_minima_on_its_two_sides,_at_the_relaxations'_settings_eV": [1.16, 1.51]}}, "cell 5": {"search": "The potential tried 72 windows and relaxed 39 hops among 23 sites, in 35,997 force calls. The path repeats after 11.8 Å. DFT was run at 3 of its 5 tops, and at 4 of rival paths.", "highest_top": {"energy_above_the_free_gas_eV": {"r²SCAN+rVV10": 1.56, "rev-vdW-DF2": 1.8, "PBE0-D3(BJ)": 1.76, "r²SCAN": 1.84}, "r²SCAN+rVV10": {"it_is": "a converged saddle", "zero-point_energy_above_the_free_gas's_eV": 0.06, "gas's_wavenumbers_per_cm": [150, 190, 320, 340, 1590], "gas's_bonds_Å": [1.228], "nearest_contacts_Å": "O···O 2.37, O···O 2.39, O···O 2.45, O···O 2.50, O···O 2.71, O···O 2.80", "gas's_Bader_charge": -0.07, "gas's_share_of_its_free_spin": 0.97, "from_its_centre_to_the_untouched_film's_nearest_atom_Å": 1.98, "film's_largest_move_Å": "O 0.55", "film's_strain_energy_eV": 0.82, "film's_bonds_changed": "none", "gas's_atoms_from_its_centre_Å": "O -0.46 0.40 -0.04; O 0.46 -0.40 0.04", "film's_atoms_within_4_Å_of_that_centre": "O -1.84 -1.52 0.12; O -0.41 -1.20 -2.17; O 1.79 1.21 1.31; O 0.54 2.49 -0.63; O -0.49 0.79 2.64; Si -1.85 -1.57 -1.53; Si 1.14 0.56 2.62; Si 1.99 2.16 0.05; Si 0.68 -0.38 -3.01; O 1.50 -1.03 2.56; O 2.12 -0.65 -2.36; O 0.51 1.24 -3.14; Si -1.80 -2.63 1.33; O 3.00 1.43 -0.99; O -2.81 -0.53 -2.29; Si -1.81 1.75 2.75; Si 3.42 0.12 -1.86; O -0.85 -2.77 2.66; O -3.18 1.35 1.95"}}, "barrier_to_diffusion_eV": {"r²SCAN+rVV10": 1.71, "rev-vdW-DF2": 1.83, "PBE0-D3(BJ)": 1.73, "r²SCAN": 1.72}, "the_step_across_that_top_in_r²SCAN+rVV10": {"gas's_move_Å": 5.2, "film's_largest_move_Å": 0.2, "smallest_ring_found_that_the_gas_passes_through": "Si₁₀O₁₀", "top_above_the_minima_on_its_two_sides,_at_the_relaxations'_settings_eV": [1.62, 1.04]}}}, "notes_on_the_results": {"doubts": ["The search in cell 3 stopped at its limit, so a lower path is more likely to have been missed there."]}, "run_times": ["r²SCAN+rVV10 relaxation and vibrations of the free gas, in VASP (2 atoms): 442 s on 16 vCPUs (AMD EPYC).", "single points in r²SCAN+rVV10, then rev-vdW-DF2, then r²SCAN, then PBE0-D3(BJ), in VASP, 16 runs (2 to 122 atoms): 340 to 4,520 s each on 16 vCPUs (AMD EPYC, Intel Xeon).", "r²SCAN+rVV10 relaxation of the film alone, in VASP, 10 runs (120 atoms): 204 to 884 s each on 16 vCPUs (AMD EPYC, Intel Xeon).", "the search for sites and paths with the learned potential PET-MAD-S 1.6, 5 runs (122 atoms): 3,078 to 10,436 s each on 16 vCPUs (AMD EPYC).", "r²SCAN+rVV10 relaxation of the gas at a site, in VASP, 12 runs (122 atoms): 431 to 1,246 s each on 16 vCPUs (AMD EPYC, Intel Xeon).", "r²SCAN+rVV10 search for the saddle at a top, in VASP, 19 runs (122 atoms): 723 to 3,561 s each on 16 vCPUs (AMD EPYC, Intel Xeon).", "r²SCAN+rVV10 relaxations from both sides of the highest top, in VASP, 5 runs (122 atoms): 2,784 to 5,190 s each on 16 vCPUs (AMD EPYC, Intel Xeon).", "single points in r²SCAN+rVV10, in VASP, 10 runs (120 atoms): 227 to 443 s each on 16 vCPUs (AMD EPYC, Intel Xeon).", "r²SCAN+rVV10 vibrations of the gas in the held film, in VASP, 10 runs (122 atoms): 1,113 to 2,631 s each on 16 vCPUs (AMD EPYC, Intel Xeon)."]}